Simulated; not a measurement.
{"property": "segregation of a dopant, solute or vacancy to a planar fault", "host": "Os", "host_structure": "hcp", "fault": "I2 stacking fault on (0 0 0 1)", "guest": "Ag on a site of Os", "series": ["Guests on sites of Os at the I2 stacking fault on (0 0 0 1) in hcp Os"], "definition": "A segregation energy is that of the cell with the guest at a site, less that with it at the reference, 11.9 Å from the fault's middle. A negative one means that the fault binds the guest.", "method": "r²SCAN, with plane waves and PAW, in a fixed periodic cell of 144 sites, in which the faults lie 26 Å apart and the guest 9.5 Å from its images. The learned potential PET-MAD, which knows no charge, relaxed 15 starts, with the guest or its neighbours pushed off each site. r²SCAN relaxed every atom, from each ideal site, keeping each start's symmetry. The plane waves faded out smoothly about a cutoff of 540 eV, with Gaussian smearing of 0.2 eV, and energies are taken to zero width. It was relaxed on 4×4×1 k-points, and its energy is on 7×7×2. The DFT code's search for lower electronic states ran on each final structure, on the coarser mesh, and included magnetic ones. PBEsol and RPBE repeated the main sites as single points on r²SCAN's structures, at 330 and 330 eV. The structures were scaled by 0.997 for PBEsol and 1.010 for RPBE, which brings the pure host to that functional's own volume. There is no spin–orbit coupling, and no vibration or temperature. Neighbours are listed out to 3.26 Å, or to 1.22 times the nearest one's distance if that is more.", "known_errors": "No segregation energy has been checked directly. The changes that they imply in an intrinsic fault's energy missed their check against four measured alloys of Cu and Ag, with 5 to 10% of solute: all fell, as measured, but the median error was 75% (8 mJ/m²), and the three of Cu fell too far. Wider or longer cells, or denser k-meshes, moved the energies of ten substitutional solutes in nonmagnetic elemental metals by 0.005 eV (5%) on average, and at most by 0.02. Larger cells weren't tried in compounds. A search with three times the starts and no symmetry changed one of 13 cases drawn at random, none of them an interstitial, by over 0.01 eV. That was Ni in TiN, by 0.06, which can leave its site in several directions. A metal's expansion is an estimate, corrected by the finer mesh's stress and a guessed stiffness, and can differ by 0.05 Å from its relaxed structure's.", "doubts": ["Some of these results are doubtful; see the notes after them."], "segregation_energy_on_the_site_nearest_the_fault's_middle_eV": {"r2SCAN": -0.794, "PBEsol": -0.717, "RPBE": -0.743}, "agreement": "The methods agree on the sign. They span 0.077, or 10% of their mean size.", "sites": [{"height_ang": -1.13, "segregation_energy_eV": {"r2SCAN": -0.794, "PBEsol": -0.717, "RPBE": -0.743}, "r2SCAN": {"without_the_guest": {"stacking": "cubic", "neighbours_ang": "3 Os at 2.678, 6 Os at 2.738, 3 Os at 2.753", "bader_charge_e": -0.02}, "neighbours_ang": "3 Os at 2.759, 2 Os at 2.776, 1 Os at 2.781, 6 Os at 2.815", "move_off_the_site_ang": 0.06, "bader_charge_e": 0.0, "segregation_on_the_coarser_mesh_eV": -0.844}}, {"height_ang": -3.29, "segregation_energy_eV": {"r2SCAN": -0.157, "PBEsol": -0.132, "RPBE": -0.144}, "r2SCAN": {"without_the_guest": {"stacking": "hexagonal", "neighbours_ang": "3 Os at 2.661, 3 Os at 2.678, 6 Os at 2.738", "bader_charge_e": 0.02}, "neighbours_ang": "3 Os at 2.747, 3 Os at 2.757, 6 Os at 2.763", "move_off_the_site_ang": 0.04, "bader_charge_e": 0.0, "segregation_on_the_coarser_mesh_eV": -0.169}}, {"height_ang": -5.43, "segregation_energy_eV": {"r2SCAN": 0.088}, "r2SCAN": {"without_the_guest": {"stacking": "hexagonal", "neighbours_ang": "3 Os at 2.661, 3 Os at 2.684, 6 Os at 2.738", "bader_charge_e": 0.0}, "neighbours_ang": "6 Os at 2.722, 6 Os at 2.772", "move_off_the_site_ang": 0.02, "bader_charge_e": 0.0, "segregation_on_the_coarser_mesh_eV": 0.074}}, {"height_ang": -9.76, "segregation_energy_eV": {"r2SCAN": -0.059}, "r2SCAN": {"without_the_guest": {"stacking": "hexagonal", "neighbours_ang": "6 Os at 2.675, 6 Os at 2.738", "bader_charge_e": 0.0}, "neighbours_ang": "6 Os at 2.731, 6 Os at 2.770", "move_off_the_site_ang": 0.0, "bader_charge_e": 0.0, "segregation_on_the_coarser_mesh_eV": -0.065}}, {"height_ang": -11.91, "role": "the reference", "stands_at_eV": 0.0, "r2SCAN": {"without_the_guest": {"stacking": "hexagonal", "neighbours_ang": "3 Os at 2.673, 3 Os at 2.678, 6 Os at 2.738", "bader_charge_e": 0.0}, "neighbours_ang": "6 Os at 2.728, 6 Os at 2.772", "move_off_the_site_ang": 0.0, "bader_charge_e": 0.0}}], "change_in_the_fault's_energy_for_each_percent_of_those_sites_mJ_per_m2": {"about": "It's an estimate for dilute guests spread at random, with no segregation. One part sums the energies on the 6 atomic planes of Os nearest the fault, and is uncertain by about 8.7, from the reference alone. The other is from the fault's own stress, as each per cent changes the lattice by +0.055%, taken as alike along all axes.", "r2SCAN": -39.7, "its_parts": {"from_the_sites": -42.6, "from_the_lattice": 2.9}}, "relaxation_volume_at_the_reference_from_the_cell's_pressure_r2SCAN_ang3": 2.3, "clean_fault_r2SCAN": {"energy_mJ_per_m2": 810, "expansion_along_the_normal_ang": 0.08, "volume_for_each_site_ang3": 14.06}, "perfect_crystal_r2SCAN": {"space_group": "P6_3/mmc (194)", "unstrained_cell_to_which_the_indices_refer": {"a_ang": 2.738, "b_ang": 2.738, "c_ang": 4.318, "alpha": 90.0, "beta": 90.0, "gamma": 120.0}, "bulk_modulus_at_fixed_shape_and_sites_GPa": 427}, "structures_r2SCAN": {"about": "The atoms are those nearest the guest, in Å from it, with z along the fault's normal.", "cell_ang": [[8.214, -4.743, 0.0], [0.0, 9.485, 0.0], [-1.369, -0.79, 25.987]], "at_a_height_of_-1.13_ang": ["Ag 0.000 0.000 0.000", "Os -1.372 -0.792 -2.258", "Os 0.004 1.588 -2.256", "Os 1.377 -0.791 -2.256", "Os 0.005 -1.633 2.245", "Os -1.412 0.820 2.245", "Os 1.423 0.821 2.244", "Os 1.423 -2.427 -0.054", "Os -1.391 2.446 -0.054", "Os 1.391 2.446 -0.053", "Os 2.814 -0.019 -0.053", "Os -1.424 -2.430 -0.054", "Os -2.816 -0.019 -0.054", "Os -2.709 -1.564 2.178", "Os 2.720 -1.565 2.176", "Os 0.005 3.138 2.176", "Os 0.002 -3.140 -2.213", "Os -2.719 1.572 -2.213", "Os 2.725 1.573 -2.214", "Os 0.002 0.001 -4.376", "Os -1.368 -0.790 4.360", "Os 0.002 1.582 4.359", "Os 1.370 -0.789 4.359", "Os -1.344 -3.933 2.202", "Os -4.078 0.803 2.202", "Os 1.358 -3.934 2.201", "Os -2.728 3.143 2.201", "Os 4.106 2.371 -0.066", "Os -0.004 4.742 -0.064", "Os 4.105 -2.374 -0.064"], "at_the_reference": ["Ag 0.000 0.000 0.000", "Os 0.000 -1.593 -2.214", "Os -1.379 0.796 -2.214", "Os 1.381 0.797 2.214", "Os 1.382 0.798 -2.214", "Os -0.001 -1.594 2.215", "Os -1.381 0.796 2.215", "Os 1.389 2.399 0.002", "Os 2.772 0.003 0.002", "Os -1.383 -2.402 0.003", "Os 1.384 -2.402 0.002", "Os -2.772 0.003 0.003", "Os -1.388 2.399 0.002", "Os -2.730 -1.576 2.153", "Os -2.729 -1.576 -2.153", "Os 2.730 -1.576 2.152", "Os 2.730 -1.576 -2.153", "Os 0.000 3.152 2.152", "Os 0.000 3.152 -2.153", "Os 0.002 0.001 -4.320", "Os 0.001 0.000 4.323", "Os 1.367 -3.957 2.166", "Os 1.369 -3.957 -2.166", "Os -2.743 3.163 2.166", "Os -2.742 3.164 -2.166", "Os -1.368 -3.958 2.167", "Os -4.112 0.794 2.167", "Os 2.744 3.165 -2.167", "Os 4.113 0.794 -2.167", "Os -4.107 -2.371 0.003"]}, "notes_on_the_results": {"doubts": ["The two farthest sites differ by 0.059 eV, or 7% of the largest energy near the fault, so the reference is that uncertain."]}, "run_times": ["r²SCAN relaxation of the perfect crystal, in the DFT code (2 atoms): 24 s on 8 vCPUs (AMD EPYC).", "r²SCAN relaxation of a fault, with single points of it and of the perfect crystal, in the DFT code (12 atoms): 602 s on 16 vCPUs (AMD EPYC 9755).", "a search of a guest's sites and forms on the learned potential PET-MAD (144 atoms): 55 s on 16 vCPUs (AMD EPYC).", "r²SCAN runs of the wide cell without a guest, in the DFT code, 2 runs (144 atoms): 205 to 1,464 s each on 16 vCPUs (AMD EPYC 9755, Intel Xeon 6975P-C).", "r²SCAN relaxation and single point of a guest at one site, in the DFT code, 5 runs (144 atoms): 3,326 to 6,656 s each on 16 vCPUs (AMD EPYC, Intel Xeon).", "PBEsol search for the perfect crystal's volume, in the DFT code (2 atoms): 12 s on 8 vCPUs (AMD EPYC).", "PBEsol single points on r²SCAN's structures, in the DFT code, 3 runs (144 atoms): 820 to 2,757 s each on 16 vCPUs (AMD EPYC 9755, Intel Xeon).", "RPBE search for the perfect crystal's volume, in the DFT code (2 atoms): 15 s on 8 vCPUs (AMD EPYC).", "RPBE single points on r²SCAN's structures, in the DFT code, 3 runs (144 atoms): 1,023 to 1,981 s each on 16 vCPUs (AMD EPYC 9755, Intel Xeon Platinum 8488C)."]}